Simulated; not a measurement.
{"formula": "CsPbNbS4", "space_group": "P2_1/m", "property": "effective masses", "method": {"name": "r²SCAN+rVV10 without spin–orbit coupling or phonons, as the bare bands' conductivity masses, averaged over each edge's carriers at 300 K", "program": "The DFT code and BoltzTraP2 26.3.1", "known_error": "Without spin–orbit coupling, masses in compounds of Tl, Pb, Bi, Po or At can be far off, and in our tests on two lead chalcogenides were about four times the measured ones or more."}, "notes": ["A carrier's mass is the harmonic mean over directions.", "The distance to the next band is the least at one k-point, among the states within 0.1 eV of the edge.", "Spin–orbit coupling on its heavy atoms can change the masses markedly.", "Coordinates of k are in the reciprocal axes of the conventional cell.", "The remaining notes are on the crystal's structure and ground state.", "The gap in r²SCAN+rVV10 is typically 20 to 30% too narrow, by our tests.", "With spin–orbit coupling a gap in r²SCAN+rVV10 is usually too narrow, so it needn't be nearer the real one than the gap without."], "caution": "Some of these results are doubtful; see the notes after them.", "structure": {"cell": {"a": 6.942, "b": 7.022, "c": 9.318, "beta": 107.85}, "sites": [["Cs", "2e", 0.2288, 0.25, 0.4377], ["Pb", "2e", 0.2619, 0.25, 0.9511], ["Nb", "2e", 0.7119, 0.25, 0.8267], ["S", "2e", 0.9045, 0.25, 0.6683], ["S", "2e", 0.9177, 0.25, 0.0682], ["S", "4f", 0.5007, 0.0053, 0.2109]], "relaxed_in": "r²SCAN+rVV10", "starting_structure": "a calculated one from the Alexandria database"}, "values": {"electron_mass_mₑ": 2.8, "electron_masses_by_direction_mₑ": {"along b": 1.9, "at 6° from a": 2.0, "at 6° from the normal to the ab plane": 19}, "electron_density_of_states_mass_mₑ": 4.8, "effective_density_of_conduction_states_at_300_K_per_cm3": 2.7e+20, "conduction_bottom_at": "zone-boundary point k = (0.5, 0, −0.5)", "distance_to_the_next_conduction_band_eV": 0.0, "hole_mass_mₑ": 1.3, "hole_masses_by_direction_mₑ": {"along b": 1.0, "at 8° from a": 1.1, "at 8° from the normal to the ab plane": 2.5}, "hole_density_of_states_mass_mₑ": 2.1, "effective_density_of_valence_states_at_300_K_per_cm3": 7.4e+19, "valence_top_at": "near k = (0.49, 0.41, 0.02)", "distance_to_the_next_valence_band_eV": 0.0}, "ground_state": {"method": "r²SCAN+rVV10", "program": "dft", "energy_above_hull_meV_per_atom": 25, "magnetic_order": "none"}, "notes_on_the_results": {"notes": ["A check of the slopes at some points suggests that the interpolation makes the electrons about 12% too heavy."]}, "run_times": {"this_property": ["r²SCAN+rVV10 single point with band energies, 6 runs (14 atoms, 24 k-points): from 12 s (bands at 42 k-points) to 28 s (bands at 320 k-points) on 16 vCPUs (Intel Xeon), summing to 1.9 min.", "r²SCAN+rVV10 single point with band energies (14 atoms, 24 k-points, bands at 2 k-points): 12 s on 4 vCPUs (Intel Xeon).", "BoltzTraP2, band interpolation and Boltzmann transport (14 atoms, 8 bands, 687 irreducible k-points): 28 s on 4 vCPUs (AMD EPYC).", "Together these used 33 vCPU-minutes."]}}